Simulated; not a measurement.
{"formula": "Fe7C3", "space_group": "Pnma", "property": "a calculation that gave no result", "of": "relaxed structure and ground state", "method": {"name": "MS2", "program": "VASP 6.6.1", "in_general": "The crystal is relaxed with density functional theory in VASP, a plane-wave PAW code, using MS2, a meta-GGA functional, with spin. DFT starts from a learned potential's guess (PET-MAD or PET-OMat) where that lies near the starting structure, and from the starting structure too where the guess goes far. A few collinear magnetic orders are tried wherever a moment survives, and the relaxation keeps the starting symmetry unless such an order lowers it. All this is at 0 K, for perfectly ordered crystals, without zero-point energy, spin–orbit coupling, a Hubbard U or long-range dispersion forces. VASP gives the energies, forces and stresses, and our own optimiser moves the atoms and the cell, with the stress corrected for the finite cutoff. In our tests, runs on one structure settled in states up to 0.17 eV per atom apart, and volumes were up to 8% too small."}, "notes": ["Its times may leave out other runs that it had begun."], "structure": {"relaxed_in": null, "starting_structure": "a calculated one from the Materials Project", "before_relaxation": {"space_group": "Pnma", "cell": {"a": 4.517, "b": 6.857, "c": 11.762}, "sites": [["Fe", "4c", 0.077, 0.25, 0.1279], ["Fe", "4c", 0.2754, 0.25, 0.9123], ["Fe", "4c", 0.3022, 0.25, 0.6994], ["Fe", "8d", 0.058, 0.0637, 0.309], ["Fe", "8d", 0.2476, 0.5663, 0.0162], ["C", "4c", 0.4674, 0.25, 0.0613], ["C", "8d", 0.0436, 0.0261, 0.8521]]}}, "notes_on_the_results": {"notes": ["It was stopped before it finished."]}, "run_times": {"this_calculation": ["The learned potential PET-OMat, first guess at the structure, which DFT may not use (40 atoms): 9 s on 4 vCPUs (AMD EPYC).", "VASP, MS2 single point, 31 runs (40 atoms): from 18 min (12 k-points, spin-polarised, light settings) to 12 h (60 k-points, spin-polarised, light settings) on 16 vCPUs, summing to 100 h.", "The learned potential PET-OMat, finite-difference Hessian to precondition DFT's relaxation, 5 runs (40 atoms): 9 to 19 s each on 4 vCPUs, summing to 84 s.", "VASP, MS2 relaxation, 4 runs (40 atoms, 60 k-points, spin-polarised): from 2.4 h to 7.0 h (both of those: 6 steps) on 32 vCPUs, summing to 18 h.", "VASP, MS2 single point, with its SCF unconverged, 2 runs (40 atoms, 72 k-points, spin-polarised, light settings): 11 to 12 h each on 16 vCPUs (AMD EPYC).", "VASP, check of an input that wasn't run, unfinished: 2 s on 16 vCPUs (AMD EPYC).", "VASP, check of an input that wasn't run, unfinished: 1 s on 32 vCPUs (AMD EPYC).", "VASP, MS2 single point, unfinished, 6 runs (spin-polarised): from 6.0 h (80 atoms, 36 k-points, light settings) to 6.0 h (40 atoms, 140 k-points) on 16 vCPUs, summing to 36 h.", "VASP, MS2 single point, unfinished (80 atoms, 40 k-points, spin-polarised, light settings): 10 h on 32 vCPUs (AMD EPYC).", "VASP, MS2 relaxation, with its SCF unconverged (40 atoms, 60 k-points, spin-polarised): 8.6 h on 32 vCPUs (AMD EPYC).", "VASP, MS2 relaxation, unfinished (40 atoms, 60 k-points, spin-polarised): 10 h on 32 vCPUs (AMD EPYC).", "Together these used 4054 vCPU-hours."]}}